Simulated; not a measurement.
{"formula": "Ga2Cr4O9", "space_group": "P-3c1", "property": "orbital make-up of the electronic states", "method": {"name": "r²SCAN+U (U = 1 eV on Cr), with Löwdin's projections of the states", "program": "our DFT code", "known_error": "In our tests on eleven compounds of Cr to Ni, VASP's U, which acts on other orbitals than our DFT code's, gave the d states 1 to 9 points more of the valence edge, in one made the lowest empty state another band's, and moved the d states' centre up by up to 0.4 eV and the anion's p down by up to 0.6 in the five where those were compared, while another choice of orbitals often changes a share by 10 to 60% of itself."}, "notes": ["Our DFT code projects the states on free atoms' orbitals, made orthogonal by Löwdin's method, and our own script averages over energy, so counts and shares are approximate.", "A shell's centre is the mean energy of the middle 80% of its filled states, over all its element's atoms, and its marks are the means around their 10% and 90% points. Its count includes its share of the bonds, so a formally empty shell has one too.", "What a shell has below the lowest energy that is counted, as in the 2s bands of N, O and F, is left out, so its count can be short.", "Energies are from the valence-band top, and states are counted down to −12 eV, or −17 for Ga 4s. A shell may have gaps between its marks, so its centre is a mean and needn't be a level. Weight in a distant band can pull a mark far out, and the centre too.", "The U lowers the filled states of the shell that it acts on and raises the empty ones, so these figures depend on its size.", "The shares of the highest filled and the lowest empty state are means over any states that are degenerate with them. Those within 0.3 eV can differ, since a flatter band nearby can outweigh that state.", "The rest of the states lies in shells that aren't named, such as most elements' outer s, or in no orbital, as between the atoms. Most metals' empty p shells aren't projected on, so their neighbours' counts and shares take in part of that weight.", "The remaining notes are on the crystal's structure and ground state.", "In our tests on oxides, the gap in r²SCAN with a U missed measured ones by 0.5 eV on average, and was about as often too wide as too narrow.", "r²SCAN+U can choose the wrong magnetic order, or give one to a crystal that really has none."], "structure": {"cell": {"a": 4.985, "c": 13.543}, "sites": [["Ga", "4c", 0, 0, 0.1478], ["Cr", "4d", "1/3", "2/3", 0.0139], ["Cr", "4d", "1/3", "2/3", 0.3167], ["O", "6f", 0.3031, 0, 0.25], ["O", "12g", 0.0284, 0.3601, 0.9165]], "relaxed_in": "r²SCAN+U (U = 1 eV on Cr)", "starting_structure": "a calculated one from the Alexandria database"}, "values": {"filled_shells": {"Ga 4s": {"electrons_per_atom": 0.5, "centre_eV": -6.65, "lower_mark_eV": -7.6, "upper_mark_eV": -2.2}, "Ga 4p": {"electrons_per_atom": 0.7, "centre_eV": -4.96, "lower_mark_eV": -6.3, "upper_mark_eV": -2.1}, "Cr 3d": {"electrons_per_atom": 4.1, "centre_eV": -2.37, "lower_mark_eV": -5.6, "upper_mark_eV": -0.4}, "O 2p": {"electrons_per_atom": 5.0, "centre_eV": -3.71, "lower_mark_eV": -6.2, "upper_mark_eV": -1.5}}, "shares_within_0.3_eV_of_the_valence_band_top_percent": {"Cr 3d": 58, "O 2p": 37, "Ga 4p": 2, "the rest": 3}, "shares_within_0.3_eV_of_the_conduction_band_bottom_percent": {"Cr 3d": 74, "O 2p": 14, "Ga 4s": 1, "Ga 4p": 1, "the rest": 11}, "shares_of_the_highest_filled_state_percent": {"Cr 3d": 56, "O 2p": 39, "Ga 4p": 1, "the rest": 3}, "shares_of_the_lowest_empty_state_percent": {"Cr 3d": 77, "O 2p": 8, "Ga 4s": 1, "Ga 4p": 1, "the rest": 13}}, "ground_state": {"method": "r²SCAN+U", "program": "our DFT code", "energy_above_hull_meV_per_atom": 17, "magnetic_order": "antiferromagnetic"}, "run_times": {"this_property": ["Our DFT code, r²SCAN+U single point with density of states (30 atoms, 108 k-points, 676-point k-mesh for the density of states, spin-polarised): 1.9 min on 16 vCPUs (AMD EPYC)."]}}